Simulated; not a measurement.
{"formula": "Y6As5Te", "space_group": "C2/m", "property": "orbital make-up of the electronic states", "method": {"name": "r²SCAN+rVV10, with Löwdin's projections of the states", "program": "our DFT code", "known_error": "In our tests on 61 crystals, our DFT code and VASP agreed within 0.05 eV on a centre and 1 point on a share nine times in ten, but another choice of orbitals often changes a share by 10 to 60% of itself, and typically moves a centre by 0.1 eV, or by 0.3 for an early metal's d and 0.7 for a metal's p."}, "notes": ["Our DFT code projects the states on free atoms' orbitals, made orthogonal by Löwdin's method, and our own script averages over energy, so counts and shares are approximate.", "A shell's centre is the mean energy of the middle 80% of its filled states, over all its element's atoms, and its marks are the means around their 10% and 90% points. Its count includes its share of the bonds, so a formally empty shell has one too.", "Energies are from the Fermi level, and states are counted down to −17 eV. A shell may have gaps between its marks, so its centre is a mean and needn't be a level. Weight in a distant band can pull a mark far out, and the centre too.", "Densities of states are of both spins, and are converged to about 5%, except beside narrow peaks and in dips. Those at the Fermi level are averaged over about 0.1 eV, so beside a steep edge they take in its tail.", "The rest of the states lies in shells that aren't named, such as most elements' outer s, or in no orbital, as between the atoms. Most metals' empty p shells aren't projected on, so their neighbours' counts and shares take in part of that weight.", "The d shell of Y is wide enough to take in part of the neighbours' states, so its weight in the filled states and at the Fermi level can be too high.", "These states are calculated without spin–orbit coupling, which would split Te 5p."], "values": {"filled_shells": {"Y 4d": {"electrons_per_atom": 2.0, "centre_eV": null, "lower_mark_eV": null, "upper_mark_eV": -1.4}, "As 4s": {"electrons_per_atom": 1.5, "centre_eV": -11.0, "lower_mark_eV": -11.4, "upper_mark_eV": -10.5}, "As 4p": {"electrons_per_atom": 4.0, "centre_eV": -2.91, "lower_mark_eV": -4.3, "upper_mark_eV": -1.9}, "Te 5s": {"electrons_per_atom": 1.6, "centre_eV": -12.47, "lower_mark_eV": -12.6, "upper_mark_eV": -11.5}, "Te 5p": {"electrons_per_atom": 4.5, "centre_eV": -4.09, "lower_mark_eV": -5.0, "upper_mark_eV": -2.4}}, "states_at_the_fermi_level_per_eV_per_atom": 0.17, "mean_states_per_eV_per_atom_in_ranges_from_the_fermi_level": {"−1.5 to 0 eV": 0.096, "−0.3 to 0 eV": 0.14, "0 to 0.3 eV": 0.21, "0 to 1.5 eV": 0.37}, "shares_at_the_fermi_level_percent": {"Y 4d": 81, "As 4p": 13, "Te 5p": 2, "the rest": 4}, "states_at_the_fermi_level_per_eV_per_atom_of_its_element": {"Y 4d": 0.28, "As 4s": 0.001, "As 4p": 0.052, "Te 5s": 0.001, "Te 5p": 0.046}}, "structure": {"cell": {"a": 7.182, "b": 12.426, "c": 7.174, "beta": 109.53}, "sites": [["Y", "4i", 0.2372, 0, 0.7574], ["Y", "8j", 0.2392, 0.1745, 0.2417], ["As", "2a", 0, 0, 0], ["As", "4g", 0, 0.3378, 0], ["As", "4h", 0, 0.1672, 0.5], ["Te", "2d", 0, 0.5, 0.5]], "relaxed_in": "r²SCAN+rVV10", "starting_structure": "a calculated one from the Alexandria database"}, "ground_state": {"method": "r²SCAN+rVV10", "program": "our DFT code", "energy_above_hull_meV_per_atom": 0, "magnetic_order": "none"}, "notes_on_the_results": {"notes": ["Part of Y 4d lies far down, among the s bands, which pull its lower mark down to −9.4 eV, and can pull its centre too, which comes out at −3.45 eV, so neither is given as a value.", "Within 1.5 eV of the Fermi level the density of states, per eV and atom and averaged over about 0.1 eV, is highest (0.67) at the upper end of that range. Within 1.5 eV of the Fermi level it is lowest (0.050) at −0.90 eV."]}, "run_times": {"this_property": ["Our DFT code, r²SCAN+rVV10 single point with density of states (12 atoms, 6×6×6 k-mesh, 1,210-point k-mesh for the density of states): 63 s on 16 vCPUs (AMD EPYC)."]}}